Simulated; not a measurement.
{"series": "On oxides, a metal atom takes 1 dmae", "what_changes": "the surface", "about": "These values are gathered from the members' own records, and the series may have further members that aren't given here. A pair of members is compared in the methods that have both. The methods disagree on it if two put it in opposite orders, each by more than any stated margin, and it's otherwise too close to tell if one is within that margin. Signs are counted likewise. A percentage is null where the mean size is within the margin. Agreement between methods doesn't show that they're right.", "quantities": [{"quantity": "the energy to take up the last ligand from its acid, in eV", "methods_and_checks": ["A model of a step in thermal atomic layer etching. Materials and reagents are varied systematically, so this pair needn't be a known or workable etch. Each value is the energy of its equation's right side less the left, so a large positive one is a very unfavourable step. What isn't in square brackets is a gas. Each gas is the one written molecule, though some would condense or form dimers, as those of Al and Ga do strongly. Plane-wave PAW DFT, with no zero-point terms. Learned potentials proposed the structures, r²SCAN+rVV10 converged them, and any other method is a single point on those. RPBE has no dispersion term, so can put a state that dispersion binds, as it does a large adsorbed molecule, far too high. This sort missed our check against whether acetylacetone etches oxide powders continuously, a little or not at all, which tests only an order. Over 9 cases, the energy of an atom's whole removal from one flat face in r²SCAN+rVV10 put 7 of 20 like pairs (35%) in the measured order, where the mark was 75% and chance gives 50%. So these energies alone don't tell which oxides an acid etches. No other acid was tested. Split afterwards, 4 of 6 pairs of one valence were right, but only 3 of the other 14. The likely reason is that these energies lack the entropy of the gas that is used up, and so favour a metal that takes more ligands. With two or more ligands on the atom, one search alone can miss a far lower form. "], "members": [{"member": "amorphous SiO₂ with 1.4 free OH per nm²", "note": "[surface] + Hdmae → [Si with 1 dmae, 1 H]. dmae is 2-dimethylaminoethoxide. The reacting Si is in a strained three-membered ring, so it's probably more reactive than most of a silica surface. The whole face can rebuild to a lower form. Its own record lists a doubt.", "r²SCAN+rVV10": -3.11, "HSE06-D3(BJ)": -3.06, "rev-vdW-DF2": -2.77, "RPBE": -1.23, "ωB97M-V": -3.11}, {"member": "bare MgO(100)", "note": "[surface] + Hdmae → [Mg with 1 dmae, 1 H]. dmae is 2-dimethylaminoethoxide.", "r²SCAN+rVV10": -1.12, "HSE06-D3(BJ)": -1.24, "rev-vdW-DF2": -0.85, "RPBE": 0.31, "ωB97M-V": -1.05}, {"member": "bare anatase TiO₂(101)", "note": "[surface] + Hdmae → [Ti with 1 dmae, 1 H]. With 1 dmae, 1 of the surface's own O has changed site. That state's energy includes this, on which the methods can differ much. dmae is 2-dimethylaminoethoxide.", "r²SCAN+rVV10": -2.05, "HSE06-D3(BJ)": -2.02, "rev-vdW-DF2": -1.74, "RPBE": -0.22, "ωB97M-V": -2.1}, {"member": "bare bixbyite In₂O₃(111)", "note": "[surface] + Hdmae → [In with 1 dmae, 1 H]. dmae is 2-dimethylaminoethoxide.", "r²SCAN+rVV10": -2.48, "HSE06-D3(BJ)": -2.34, "rev-vdW-DF2": -2.05, "RPBE": -0.73, "ωB97M-V": -2.56}, {"member": "bare bixbyite Y₂O₃(111)", "note": "[surface] + Hdmae → [Y with 1 dmae, 1 H]. With 1 dmae, 1 of the surface's own O has changed site. That state's energy includes this, on which the methods can differ much. dmae is 2-dimethylaminoethoxide.", "r²SCAN+rVV10": -3.03, "HSE06-D3(BJ)": -3.0, "rev-vdW-DF2": -2.74, "RPBE": -1.54, "ωB97M-V": -3.19}, {"member": "bare monoclinic HfO₂(-111)", "note": "[surface] + Hdmae → [Hf with 1 dmae, 1 H]. With 1 dmae, 1 of the surface's own O has changed site. That state's energy includes this, on which the methods can differ much. dmae is 2-dimethylaminoethoxide.", "r²SCAN+rVV10": -3.05, "HSE06-D3(BJ)": -2.97, "rev-vdW-DF2": -2.65, "RPBE": -1.01, "ωB97M-V": -3.2}, {"member": "bare monoclinic ZrO₂(-111)", "note": "[surface] + Hdmae → [Zr with 1 dmae, 1 H]. With 1 dmae, 1 of the surface's own O has changed site. That state's energy includes this, on which the methods can differ much. dmae is 2-dimethylaminoethoxide.", "r²SCAN+rVV10": -2.85, "HSE06-D3(BJ)": -2.81, "rev-vdW-DF2": -2.51, "RPBE": -0.9, "ωB97M-V": -3.01}, {"member": "bare rutile SnO₂(110)", "note": "[surface] + Hdmae → [Sn with 1 dmae, 1 H]. dmae is 2-dimethylaminoethoxide. By a learned potential, the surface with 1 dmae on its Sn atom and 1 H on its O atoms is metastable by about 1.0 eV. Its own record lists a doubt.", "r²SCAN+rVV10": -3.4, "HSE06-D3(BJ)": -3.28, "rev-vdW-DF2": -2.84, "RPBE": -1.05, "ωB97M-V": -3.55}, {"member": "bare rutile TiO₂(110)", "note": "[surface] + Hdmae → [Ti with 1 dmae, 1 H]. dmae is 2-dimethylaminoethoxide. Its own record lists a doubt.", "r²SCAN+rVV10": -2.29, "HSE06-D3(BJ)": -2.29, "rev-vdW-DF2": -1.93, "RPBE": -0.15, "ωB97M-V": -2.4}, {"member": "bare wurtzite ZnO(10-10)", "note": "[surface] + Hdmae → [Zn with 1 dmae, 1 H]. With 1 dmae, 1 of the surface's own O has changed site. That state's energy includes this, on which the methods can differ much. dmae is 2-dimethylaminoethoxide.", "r²SCAN+rVV10": -2.59, "HSE06-D3(BJ)": -2.44, "rev-vdW-DF2": -2.26, "RPBE": -0.95, "ωB97M-V": -2.64}, {"member": "bare α-Al₂O₃(0001)", "note": "[surface] + Hdmae → [Al with 1 dmae, 1 H]. dmae is 2-dimethylaminoethoxide.", "r²SCAN+rVV10": -3.55, "HSE06-D3(BJ)": -3.57, "rev-vdW-DF2": -3.24, "RPBE": -2.07, "ωB97M-V": -3.57}, {"member": "bare β-Ga₂O₃(010)", "note": "[surface] + Hdmae → [Ga with 1 dmae, 1 H]. With 1 dmae, 1 of the surface's own O has changed site. That state's energy includes this, on which the methods can differ much. dmae is 2-dimethylaminoethoxide. The whole face can rebuild to a lower form.", "r²SCAN+rVV10": -4.24, "HSE06-D3(BJ)": -4.16, "rev-vdW-DF2": -3.73, "RPBE": -2.27, "ωB97M-V": -4.33}], "agreement": {"margin": 0.03, "all methods but RPBE": {"on_each_member's_sign": {"agree": 12, "disagree": 0}, "on_each_pair's_order": {"agree": 62, "disagree": 2, "too_close_to_tell": 2}}, "all methods": {"on_each_member's_sign": {"agree": 11, "disagree": 1}, "on_each_pair's_order": {"agree": 58, "disagree": 6, "too_close_to_tell": 2}}, "HSE06-D3(BJ) against r²SCAN+rVV10": {"on_each_member's_sign": {"agree": 12, "disagree": 0}, "on_each_pair's_order": {"agree": 65, "disagree": 0, "too_close_to_tell": 1}, "mean_difference": 0.0483, "mean_absolute_difference_as_percent_of_the_mean_size": 2.5, "mean_absolute_difference_in_changes_between_members_as_percent_of_their_mean_size": 9.4}, "rev-vdW-DF2 against r²SCAN+rVV10": {"on_each_member's_sign": {"agree": 12, "disagree": 0}, "on_each_pair's_order": {"agree": 64, "disagree": 0, "too_close_to_tell": 2}, "mean_difference": 0.371, "mean_absolute_difference_as_percent_of_the_mean_size": 13.2, "mean_absolute_difference_in_changes_between_members_as_percent_of_their_mean_size": 10.9}, "ωB97M-V against r²SCAN+rVV10": {"on_each_member's_sign": {"agree": 12, "disagree": 0}, "on_each_pair's_order": {"agree": 62, "disagree": 2, "too_close_to_tell": 2}, "mean_difference": -0.0792, "mean_absolute_difference_as_percent_of_the_mean_size": 3.2, "mean_absolute_difference_in_changes_between_members_as_percent_of_their_mean_size": 9.2}, "RPBE against r²SCAN+rVV10": {"on_each_member's_sign": {"agree": 11, "disagree": 1}, "on_each_pair's_order": {"agree": 60, "disagree": 5, "too_close_to_tell": 1}, "mean_difference": 1.83, "mean_absolute_difference_as_percent_of_the_mean_size": 65.0, "mean_absolute_difference_in_changes_between_members_as_percent_of_their_mean_size": 36.8}}}]}